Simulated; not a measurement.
{"formula": "BaIn7Sn5", "space_group": "Imm2", "property": "Mössbauer parameters", "of": {"nucleus": "119Sn"}, "method": {"name": "r²SCAN", "program": "dft", "known_error": "In our tests its isomer shifts missed 27 measured ones by 0.12 mm/s on average, and its splittings were typically a quarter off, and too large for tin(II)."}, "notes": ["The parameters are for atoms at rest. Velocities are for the γ ray of 23.87 keV. The splitting has the sign of eQVzz, for the excited level's tabulated quadrupole moment Q of −132 mb (Stone, IAEA, INDC(NDS)-0833, 2021). A site's number counts its element's sites in the structure's order.", "The isomer shift is against CaSnO₃ or SnO₂, from the density at the nucleus by a straight line that is fitted to the measured shifts of 27 sites. How well it ranks similar crystals hasn't been tested.", "Spin–orbit coupling is left out, which can move the gradients at and beside In and Sn. In our tests it moved some heavy elements' by next to nothing, and Bi's in Bi₂Se₃ by over half.", "The remaining notes are on the crystal's structure and ground state.", "r²SCAN puts grey tin, the reference for Sn, about 0.1 eV per atom too far below white tin, the metal (against the real difference in Mehl et al., arXiv:2010.07168). So a metal's formation energy can be about 0.1 eV too high for each Sn atom, as our fit to measured intermetallics also finds, with a wide scatter. That changes its energy above the hull only where elemental Sn is a competing phase."], "structure": {"cell": {"a": 6.953, "b": 10.403, "c": 10.513}, "sites": [["Ba", "2a", 0, 0, 0], ["In", "2a", 0, 0, 0.357], ["In", "2a", 0, 0, 0.6499], ["In", "2b", 0, 0.5, 0.7285], ["In", "4d", 0, 0.277, 0.5125], ["In", "4d", 0, 0.3543, 1.0106], ["Sn", "2b", 0, 0.5, 0.3175], ["Sn", "8e", 0.2437, 0.2509, 0.2562]], "relaxed_in": "r²SCAN", "starting_structure": "a calculated one from the Alexandria database"}, "values": {"sites": {"Sn1": {"isomer_shift_mm_per_s": 2.77, "quadrupole_splitting_mm_per_s": -0.36, "Vzz_1e21_V_per_m2": 4.35, "asymmetry": 0.14, "Vzz_axis": "along b"}, "Sn2": {"isomer_shift_mm_per_s": 2.71, "quadrupole_splitting_mm_per_s": -0.61, "Vzz_1e21_V_per_m2": 6.8, "asymmetry": 0.68, "Vzz_axis": "along a (towards a neighbouring Sn)"}}, "mean_isomer_shift_mm_per_s": 2.72}, "ground_state": {"method": "r²SCAN", "program": "dft", "energy_above_hull_meV_per_atom": 140, "magnetic_order": "none"}, "notes_on_the_results": {"notes": ["At Sn1, a coarser mesh of k-points changes the quadrupole splitting by 0.03 mm/s.", "At Sn2, a coarser mesh of k-points changes the quadrupole splitting by 0.03 mm/s.", "By Löwdin's projections, Sn1's valence shell holds 1.58 s and 2.38 p electrons, of which the p orbital along the axis of Vzz holds 0.74 electrons, and the two across it 0.82 each on average; Sn2's valence shell holds 1.55 s and 2.40 p electrons, of which the p orbital along the axis of Vzz holds 0.73 electrons, and the two across it 0.83 each on average. These counts move charge from anions to cations, so they compare only between sites with like neighbours, and to about 0.03 electron. In our tests an imbalance of under 0.2 electron followed the gradient poorly. In a few test crystals an s electron was worth about +3.6 mm/s of shift, and a p electron −0.4."]}, "run_times": {"this_property": ["r²SCAN single point with electric field gradients, 2 runs (13 atoms): 10 s (256 k-points) and 18 s (500 k-points) on 16 vCPUs (AMD EPYC).", "r²SCAN single point (13 atoms, 256 k-points): 25 s on 16 vCPUs (AMD EPYC).", "Together these used 14 vCPU-minutes."]}}